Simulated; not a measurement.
{"formula": "ErBi2O4Cl", "space_group": "P4/mmm", "property": "lattice thermal conductivity", "of": {"temperature_K": 600}, "method": {"name": "the phonons' Boltzmann equation with three-phonon, four-phonon and isotope scattering, and wave-like tunnelling between branches, on forces from r²SCAN", "program": "Our DFT code, phono3py 4.13 and FourPhonon 1.3, with our own scripts for the force constants", "known_error": "In our test of r²SCAN near 300 K on 7 crystals with such strongly damped phonons, it was typically a factor of 1.4 from the measured value, and mostly too low."}, "notes": ["The conductivity is a mean over directions, for the perfect lattice as it is at 0 K, whether or not that survives to this temperature.", "The force constants were fitted to the forces in 90 randomly displaced supercells, with Born charges found by perturbation theory in our DFT code with r²SCAN.", "The strongest bonds set the cubic forces' share, which says little of a loosely held atom.", "The carriers' medians are weighted by the heat that each mode carries, and that of the free path needn't be the product of the other two. These medians follow whichever modes still carry the heat, so more scattering can raise them.", "The carriers' speed along a direction is only its part that way, and the figures that name no direction are of the mean.", "Branches are counted from the lowest at each wavevector.", "The phonons' mesh has 1,575 wavevectors, and a listed mode's share of the heat is that of all its equivalent wavevectors together. The modes nearest Γ also stand for the longer waves that the mesh misses, so their shares, and those of the lowest frequencies, depend on the mesh.", "Tunnelling between branches is in the conductivity, and is left out of the shares of the heat and of the medians.", "The grains' walls are taken to scatter every phonon. The values by axis within one grain have the bulk crystal's tunnelling.", "The 4f levels of Er, which scatter phonons and hold heat in a real crystal, are left out.", "Wavevectors q are in the reciprocal axes of the conventional cell.", "The vibrations are calculated without spin–orbit coupling, which can shift them with such heavy atoms.", "Our tests of these vibrations against measurement had no crystal with a partly filled 4f shell in the core.", "The remaining notes are on the crystal's structure and ground state.", "Er is calculated as trivalent, with its 4f electrons held in the core, so their moment and levels are left out. Its PAW file is pslibrary's, regenerated with an added f projector that was set by agreement with VASP.", "The gap in r²SCAN is typically 20 to 30% too narrow, by our tests.", "With spin–orbit coupling a gap in r²SCAN is usually too narrow, so it needn't be nearer the real one than the gap without.", "The ground state's values with spin–orbit coupling are our DFT code's without it, plus the changes that VASP finds in r²SCAN, since our DFT code can't add it with our PAW files that hold 4f electrons in the core."], "caution": "Some of these results are doubtful; see the notes after them.", "values": {"conductivity_W_per_m_K": 3.2, "conductivity_by_axis_W_per_m_K": {"a": 4.4, "b": 4.4, "c": 0.68}, "isotopically_pure_conductivity_W_per_m_K": 3.2, "conductivity_in_100_nm_grains_W_per_m_K": 2.7, "conductivity_by_axis_within_one_100_nm_grain_W_per_m_K": {"a": 3.8, "b": 3.8, "c": 0.59}, "frequency_below_which_heat_is_carried_in_100_nm_grains_cm-1": {"50%": 71, "90%": 346}, "percent_of_heat_by_the_lowest_three_branches_in_100_nm_grains": 60, "lattice_thermal_diffusivity_mm2_per_s": 1.3, "isochoric_heat_capacity_MJ_per_m3_K": 2.4, "heat_carriers": {"median_free_path_nm": 11, "median_speed_km_per_s": 2.2, "median_lifetime_ps": 5.2, "percent_of_heat_capacity_that_carries_half_the_heat": 2.7}, "heat_carriers_along_the_best_direction": {"median_speed_km_per_s": 2.1, "median_lifetime_ps": 5.0, "percent_of_heat_capacity_that_carries_half_the_heat": 1.8}, "heat_carriers_along_the_worst_direction": {"median_speed_km_per_s": 1.3, "median_lifetime_ps": 11, "percent_of_heat_capacity_that_carries_half_the_heat": 0.27}, "frequency_below_which_heat_is_carried_cm-1": {"50%": 61, "90%": 335}, "percent_of_heat_by_frequency_cm-1": {"0 to 50": 38, "50 to 100": 37, "100 to 150": 6, "150 to 200": 1, "200 to 250": 1, "250 to 300": 3, "300 to 350": 6, "350 to 400": 4, "over 400": 4}, "percent_of_heat_by_branch": {"1": 19, "2": 26, "3": 21, "4": 6, "5": 4, "6": 1, "7 to 24": 23}, "modes_that_carry_the_most_heat": [{"branch": 2, "at": "q = (1/15, 0, 0)", "equivalent_wavevectors": 4, "frequency_cm-1": 19, "speed_km_per_s": 3.1, "lifetime_ps": 63, "percent_of_heat": 3.3}, {"branch": 3, "at": "q = (1/15, 0, 0)", "equivalent_wavevectors": 4, "frequency_cm-1": 27, "speed_km_per_s": 4.5, "lifetime_ps": 22, "percent_of_heat": 2.4}, {"branch": 3, "at": "q = (1/15, 0, 1/7)", "equivalent_wavevectors": 8, "frequency_cm-1": 29, "speed_km_per_s": 4.0, "lifetime_ps": 12, "percent_of_heat": 1.7}, {"branch": 3, "at": "q = (1/15, 1/15, 1/7)", "equivalent_wavevectors": 8, "frequency_cm-1": 43, "speed_km_per_s": 4.5, "lifetime_ps": 10, "percent_of_heat": 1.7}, {"branch": 2, "at": "q = (2/15, 1/15, 1/7)", "equivalent_wavevectors": 16, "frequency_cm-1": 33, "speed_km_per_s": 2.7, "lifetime_ps": 15, "percent_of_heat": 1.5}, {"branch": 3, "at": "q = (2/15, 1/15, 1/7)", "equivalent_wavevectors": 16, "frequency_cm-1": 61, "speed_km_per_s": 3.8, "lifetime_ps": 6.6, "percent_of_heat": 1.3}, {"branch": 3, "at": "q = (1/15, 1/15, 0)", "equivalent_wavevectors": 4, "frequency_cm-1": 42, "speed_km_per_s": 4.8, "lifetime_ps": 12, "percent_of_heat": 1.2}, {"branch": 2, "at": "q = (2/15, 1/15, 0)", "equivalent_wavevectors": 8, "frequency_cm-1": 32, "speed_km_per_s": 2.9, "lifetime_ps": 20, "percent_of_heat": 1.1}], "heat_capacity_weighted_anharmonic_linewidth_percent_of_frequency": 6.5, "cubic_forces_at_classical_thermal_displacements_percent_of_harmonic": 21, "four_phonon_percent_of_heat_carrying_phonons_scattering": 12, "tunnelling_percent_of_conductivity": 11}, "structure": {"cell": {"a": 3.84, "c": 8.956}, "sites": [["Er", "1a", 0, 0, 0], ["Bi", "2h", 0.5, 0.5, 0.2761], ["O", "4i", 0, 0.5, 0.1513], ["Cl", "1b", 0, 0, 0.5]], "relaxed_in": "r²SCAN", "starting_structure": "a measured one from the Crystallography Open Database"}, "ground_state": {"method": "r²SCAN", "program": "our DFT code", "energy_above_hull_meV_per_atom": 0, "magnetic_order_without_4f_moments": "none"}, "notes_on_the_results": {"notes": ["The conductivity would be 17% higher without four-phonon scattering, and 1% higher in the relaxation-time approximation.", "Our own correction for the longest sound waves, which phono3py's mesh samples poorly, gives 6% of the conductivity.", "Tunnelling isn't calculated again for the mean values without four-phonon scattering, with one isotope of each element and in grains, but is held at 0.34 W/(m K).", "By the fitted force constants, the lowest optical mode at Γ is 58 cm⁻¹, moving the atoms mostly perpendicular to c, with 96% of its kinetic energy on Bi; and the lowest mode of the waves that double the cell, at Z, is 22 cm⁻¹, moving the atoms mostly perpendicular to c, with 67% of its kinetic energy on Bi and 24% on Er. Under 40 cm⁻¹ the fit can be off by tens of cm⁻¹, and can hide a weak instability.", "At 600 K its phonons are strongly damped. Heat then also shifts their frequencies, which is left out, and can change the value by a third or more.", "A separate calculation of its harmonic spectrum, by frozen waves, found no imaginary mode at its own wavevectors.", "The remaining notes are on the crystal's structure and ground state.", "The ground state's band edges weren't searched for again with spin–orbit coupling, so its gap with that may be too wide."]}, "run_times": {"this_property": ["Drawing of randomly displaced supercells: 1 s on 4 vCPUs (AMD EPYC).", "Our DFT code, r²SCAN single point, 80 runs: from 13 s (24 atoms, 12 k-points) to 34 s (40 atoms, 10 k-points) on 4 vCPUs (AMD EPYC), summing to 33 min.", "Our DFT code, r²SCAN single point, 14 runs: from 12 s (40 atoms, 12 k-points) to 21 s (40 atoms, 3×3×3 k-mesh) on 16 vCPUs (AMD EPYC), summing to 3.5 min.", "Our DFT code, r²SCAN DFPT permittivity and Born charges with their ground state (8 atoms, 100 k-points, 400-point k-mesh for the field's response in a reduced basis, 1,176-point k-mesh for the sum of the electric susceptibility): 2.2 min on 4 vCPUs (AMD EPYC).", "phono3py and FourPhonon, phonon Boltzmann transport with three-phonon scattering and randomly sampled four-phonon processes, after a fit of force constants to given forces (8 atoms, 1,575 three-phonon q-points): 3.0 min on 16 vCPUs (AMD EPYC).", "Together these used 4.1 vCPU-hours."]}}